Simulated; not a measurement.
{"formula": "Ba4SnTeBr2", "space_group": "P2/m", "property": "orbital make-up of the electronic states", "method": {"name": "r²SCAN+rVV10, with Löwdin's projections of the states", "program": "our DFT code", "known_error": "In our tests on 61 crystals, our DFT code and VASP agreed within 0.05 eV on a centre and 1 point on a share nine times in ten, but another choice of orbitals often changes a share by 10 to 60% of itself, and typically moves a centre by 0.1 eV, or by 0.3 for an early metal's d and 0.7 for a metal's p."}, "notes": ["Our DFT code projects the states on free atoms' orbitals, made orthogonal by Löwdin's method, and our own script averages over energy, so counts and shares are approximate.", "A shell's centre is the mean energy of the middle 80% of its filled states, over all its element's atoms, and its marks are the means around their 10% and 90% points. Its count includes its share of the bonds, so a formally empty shell has one too.", "Energies are from the Fermi level, and states are counted down to −17 eV. A shell may have gaps between its marks, so its centre is a mean and needn't be a level. Weight in a distant band can pull a mark far out, and the centre too.", "Densities of states are of both spins, and are converged to about 5%, except beside narrow peaks and in dips. Those at the Fermi level are averaged over about 0.1 eV, so beside a steep edge they take in its tail.", "The rest of the states lies in shells that aren't named, such as most elements' outer s, or in no orbital, as between the atoms. Most metals' empty p shells aren't projected on, so their neighbours' counts and shares take in part of that weight.", "The empty d shell of Ba is projected on for the shares, and not for the counts.", "The d shell of Ba is wide enough to take in part of the neighbours' states, so its weight at the Fermi level can be too high.", "These states are calculated without spin–orbit coupling, which would split Ba 5p, Br 4p, Sn 5p and Te 5p."], "caution": "The crystal's structure or ground state is in some doubt; see the notes after the results.", "structure": {"cell": {"a": 8.17, "b": 5.001, "c": 8.676, "beta": 110.68}, "sites": [["Ba", "2m", 0.2409, 0, 0.7575], ["Ba", "2n", 0.2411, 0.5, 0.2396], ["Sn", "1a", 0, 0, 0], ["Te", "1f", 0, 0.5, 0.5], ["Br", "1e", 0.5, 0.5, 0], ["Br", "1g", 0.5, 0, 0.5]], "relaxed_in": "r²SCAN+rVV10", "starting_structure": "a calculated one from the Alexandria database"}, "values": {"filled_shells": {"Ba 5p": {"electrons_per_atom": 6.0, "centre_eV": -14.43, "lower_mark_eV": -14.8, "upper_mark_eV": -14.1}, "Sn 5s": {"electrons_per_atom": 1.7, "centre_eV": -6.08, "lower_mark_eV": -6.4, "upper_mark_eV": -5.5}, "Sn 5p": {"electrons_per_atom": 4.5, "centre_eV": -0.62, "lower_mark_eV": -1.7, "upper_mark_eV": -0.3}, "Te 5s": {"electrons_per_atom": 1.9, "centre_eV": -11.37, "lower_mark_eV": -12.4, "upper_mark_eV": -11.3}, "Te 5p": {"electrons_per_atom": 5.4, "centre_eV": -3.1, "lower_mark_eV": -3.4, "upper_mark_eV": -2.9}, "Br 4p": {"electrons_per_atom": 5.8, "centre_eV": -5.47, "lower_mark_eV": -5.8, "upper_mark_eV": -5.2}}, "states_at_the_fermi_level_per_eV_per_atom": 0.17, "mean_states_per_eV_per_atom_in_ranges_from_the_fermi_level": {"−1.5 to 0 eV": 0.5, "−0.3 to 0 eV": 0.26, "0 to 0.3 eV": 0.14, "0 to 1.5 eV": 0.49}, "shares_at_the_fermi_level_percent": {"Ba 5d": 58, "Sn 5p": 38, "Br 4p": 1, "the rest": 3}, "states_at_the_fermi_level_per_eV_per_atom_of_its_element": {"Ba 5d": 0.2, "Sn 5s": 0.0, "Sn 5p": 0.51, "Te 5s": 0.0, "Te 5p": 0.003, "Br 4p": 0.006}}, "ground_state": {"method": "r²SCAN+rVV10", "program": "our DFT code", "energy_above_hull_meV_per_atom": 51, "magnetic_order": "none"}, "notes_on_the_results": {"notes": ["Within 1.5 eV of the Fermi level the density of states, per eV and atom and averaged over about 0.1 eV, is highest (1.49) at −0.65 eV. It stays above half of that from −0.88 to −0.43 eV. Unaveraged, it is under 0.002, as in a gap or a very light band, from about −2.76 to −1.11 eV.", "The remaining notes are on the crystal's structure and ground state.", "The ground state's bands, in r²SCAN+rVV10, touch or overlap only slightly, and that functional can close a real gap."]}, "run_times": {"this_property": ["Our DFT code, r²SCAN+rVV10 single point with density of states, 2 runs (8 atoms, 175 k-points, 936-point k-mesh for the density of states): 57 to 77 s each on 16 vCPUs (Intel Xeon).", "Of these, the runs added for the analysis of the shells (methods run: r²SCAN+rVV10) used 21 vCPU-minutes.", "Of these, the runs added for the analysis of the Fermi level (methods run: r²SCAN+rVV10) used 15 vCPU-minutes.", "A calculation may also rest on runs that weren't added for it."]}}